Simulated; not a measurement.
{"formula": "Sc4GeN2S", "space_group": "P-6m2", "property": "Bader charges", "method": {"name": "r²SCAN, with Bader's analysis of the density", "program": "our DFT code", "known_error": "In our tests on over 100 crystals, our DFT code's and VASP's mean charges of an element differed by 0.01 e in the median, and by about 0.3 e at most, in perchlorates, where our DFT code's match a calculation with all the electrons."}, "notes": ["Sites are numbered by element in the order of the structure's list, and are given only where an element's atoms differ by 0.05 e or more.", "A Bader charge is not an oxidation state: in a salt it's usually smaller, and in an alloy it also counts how the atoms share the space.", "Our own script averages the atoms' charges, and gives any maximum of the density on a bond between two like atoms of a non-metal or metalloid to those atoms.", "Electrons between the atoms, as in an electride, count as an atom's unless the density has a maximum there."], "values": {"mean_charges_e": {"Sc": 1.68, "Ge": -1.29, "N": -2.0, "S": -1.42}, "charges_of_unlike_sites_e": {"Sc1": 1.73, "Sc2": 1.63}, "mean_basin_volumes_Å3": {"Sc": 10.0, "Ge": 27.0, "N": 15.1, "S": 21.8}}, "structure": {"cell": {"a": 3.304, "c": 12.598}, "sites": [["Sc", "2g", 0, 0, 0.3599], ["Sc", "2h", "1/3", "2/3", 0.1693], ["Ge", "1a", 0, 0, 0], ["N", "2i", "2/3", "1/3", 0.2658], ["S", "1d", "1/3", "2/3", 0.5]], "relaxed_in": "r²SCAN", "starting_structure": "a calculated one from the Open Quantum Materials Database"}, "ground_state": {"method": "r²SCAN", "program": "our DFT code", "energy_above_hull_meV_per_atom": 91, "magnetic_order": "none"}, "run_times": {"this_property": ["Our DFT code, r²SCAN single point with Bader charges (8 atoms, 900 k-points): 14 s on 4 vCPUs (AMD EPYC)."]}}